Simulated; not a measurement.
{"formula": "Zn2SiO4", "space_group": "Imma", "property": "refractive index and optical absorption", "method": {"name": "r²SCAN by independent particles, moved to HSE06's gap, without excitons, local fields, phonons or spin–orbit coupling", "program": "dft", "known_error": "In our tests on 54 crystals with direct gaps over 1.2 eV, it missed the refractive index measured below the gap by 3% on average, while Abbe numbers were about a quarter too high, and absorption near the edge was often only half the measured."}, "notes": ["The remaining notes are on the crystal's structure and ground state.", "A real form can lie above another if it is made at high pressure or temperature. DFT can also misrank two forms, as r²SCAN puts rutile above anatase, and hcp Co above bcc.", "The gap in r²SCAN is typically 20 to 30% too narrow, by our tests."], "caution": "The crystal's structure or ground state is in some doubt; see the notes after the results.", "structure": {"cell": {"a": 5.736, "b": 11.498, "c": 8.389}, "sites": [["Zn", "4a", 0, 0, 0], ["Zn", "4e", 0, 0.25, 0.0303], ["Zn", "8g", 0.25, 0.6258, 0.25], ["Si", "8h", 0, 0.1208, 0.3828], ["O", "4e", 0, 0.25, 0.285], ["O", "4e", 0, 0.25, 0.7852], ["O", "8h", 0, 0.012, 0.2571], ["O", "16j", 0.2367, 0.123, 0.4916]], "relaxed_in": "r²SCAN", "starting_structure": "a measured one from the Crystallography Open Database"}, "values": {"refractive_index_at_long_wavelengths": 1.83, "electronic_permittivity": 3.33, "refractive_index_at_589_nm": 1.85, "refractive_index_at_589_nm_by_polarisation": {"along a": 1.85, "along b": 1.85, "along c": 1.84}, "birefringence_at_long_wavelengths": 0.017, "birefringence_at_589_nm": 0.019, "abbe_number": 56, "onset_of_direct_absorption_at_1_per_μm_eV": 5.39, "onset_above_band_gap_eV": 1.17, "onset_of_direct_absorption_at_10_per_μm_eV": 6.34, "direct_absorption_at_589_nm_per_μm": 0, "efficiency_of_an_ideal_solar_cell_0.5_μm_thick_by_direct_absorption_percent": 0.0}, "measured": ["Measured: refractive index 1.77 (beta (modified spinel), at 589 nm, greatest principal value).", "Measured: refractive index 1.75 (beta (modified spinel), at 589 nm, least principal value).", "Measured on Zn2SiO4 (willemite, R-3): size of the birefringence 0.03 (at 589 nm).", "Measured on Zn2SiO4 (rhombohedral, R-3): size of the birefringence 0.02."], "ground_state": {"method": "r²SCAN", "program": "dft", "energy_above_hull_meV_per_atom": 83, "magnetic_order": "none"}, "notes_on_the_results": {"notes": ["Every transition is moved up by 1.26 eV, which makes the least direct gap 4.39 eV, as in HSE06. The band gap in HSE06 is 4.22 eV, and without phonons nothing is absorbed between the two.", "The transition across r²SCAN's least direct gap, at Γ, is weak: its Kane energy 2|p|²/m is 0.10 eV, as a mean over polarisations (0.30 along a, 0.00 along b and 0.00 along c). The first transition at that point whose mean Kane energy is 1 eV or more lies 1.19 eV higher.", "Direct absorption that is under 1 per μm, but can still matter in a thick piece, begins at the least direct gap of 4.39 eV.", "Some polarisation reaches 1 per μm at 5.10 eV, and at 5.47 eV all of them do, a spread of 0.37 eV. By axis, it is first reached at 5.29 eV along a, 5.47 eV along b and 5.10 eV along c.", "The onsets share the error of HSE06's gap. In our tests on crystals other than halides to which it gave 4 to 6 eV, HSE06 missed 14 measured band gaps by 0.4 eV on average, nearly always too narrow, and 28 edges of absorption by as much, either way.", "The remaining notes are on the crystal's structure and ground state.", "The crystal lies 83 meV per atom above another structure of this formula, a measured one (COD 9007627) in space group R-3."]}, "run_times": {"this_property": ["HSE06 single point with band energies (28 atoms, 45 k-points, bands at 1 k-point): 29 s on 16 vCPUs (AMD EPYC).", "r²SCAN single point with independent-particle optics, 2 runs (28 atoms, 72 k-points): 20 s (1 k-point for the optics, 40 empty bands) and 6.1 min (68 empty bands) on 4 vCPUs (AMD EPYC).", "Together these used 33 vCPU-minutes."]}}